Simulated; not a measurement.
{"formula": "Ti4Nb2Mo", "space_group": "P-1", "property": "electric field gradients and quadrupole couplings", "method": {"name": "r²SCAN", "program": "dft", "known_error": "In our tests on 74 crystals, 83 quadrupole couplings of various elements lay typically 10% from the measured ones, and within 25% four times in five, though small ones can be far off."}, "notes": ["The gradients are for atoms at rest. Vzz is the tensor's principal value of largest size. A coupling is the size of eQVzz/h, for the isotope's tabulated quadrupole moment Q (Stone, IAEA, INDC(NDS)-0833, 2021). A site's number counts its element's sites in the structure's order."], "caution": "Some of these results are doubtful; see the notes after them.", "values": {"sites": {"Ti1": {"Vzz_1e21_V_per_m2": -1.3, "asymmetry": 0.62, "isotope": "49Ti", "quadrupole_coupling_size_MHz": 7.74, "highest_NQR_line_MHz": 1.59}, "Ti2": {"Vzz_1e21_V_per_m2": -0.58, "asymmetry": 0.25, "isotope": "49Ti", "quadrupole_coupling_size_MHz": 3.49, "highest_NQR_line_MHz": 0.743}, "Nb": {"Vzz_1e21_V_per_m2": 4.16, "asymmetry": 0.39, "Vzz_axis": "along b", "isotope": "93Nb", "quadrupole_coupling_size_MHz": 32.2, "highest_NQR_line_MHz": 5.29}, "Mo": {"Vzz_1e21_V_per_m2": 6.24, "asymmetry": 0.81, "isotope": "95Mo", "quadrupole_coupling_size_MHz": 3.32, "highest_NQR_line_MHz": 0.906}}}, "structure": {"cell": {"a": 2.859, "b": 6.949, "c": 6.999, "alpha": 116.02, "beta": 98.26, "gamma": 99.39}, "sites": [["Ti", "2i", 0.2108, 0.7243, 0.1397], ["Ti", "2i", 0.445, 0.5826, 0.7258], ["Nb", "2i", 0.0977, 0.8595, 0.5782], ["Mo", "1a", 0, 0, 0]], "relaxed_in": "r²SCAN", "starting_structure": "a calculated one from the Alexandria database"}, "ground_state": {"method": "r²SCAN", "program": "dft", "energy_above_hull_meV_per_atom": 44, "magnetic_order": "none"}, "notes_on_the_results": {"notes": ["By Löwdin's projections, Nb's d orbitals hold 4.54 electrons, and dxy + dx²−y² − (dxz + dyz)/2 − dz² is −0.07, with z along the axis of Vzz. These counts move charge from anions to cations, so they compare only between sites with like neighbours, and to about 0.03 electron. A positive imbalance makes Vzz more positive, but uneven p orbitals, which aren't counted, often outweigh it.", "At Ti1, Ti2 and Mo, a coarser mesh of k-points may change the gradient by up to a quarter, or by 0.04 × 10²¹ V/m² where it is small.", "Where the asymmetry is near 1, Vzz's sign and axis say little."]}, "run_times": {"this_property": ["r²SCAN single point with electric field gradients, 2 runs (7 atoms): 20 s (1,584 k-points) and 43 s (3,840 k-points) on 16 vCPUs (AMD EPYC).", "r²SCAN single point (7 atoms, 833 k-points): 19 s on 16 vCPUs (AMD EPYC).", "Together these used 22 vCPU-minutes."]}}